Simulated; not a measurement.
{"formula": "SrZr(PO4)2", "space_group": "P-1", "property": "dielectric response", "method": {"name": "r²SCAN perturbation theory, at 0 K", "program": "dft", "known_error": "In our tests against measurements, in r²SCAN, electronic permittivities under 5, in transition metals' compounds, were typically 10% off (4 crystals), and static ones under 20 were 4% off (85, mostly measured at room temperature)."}, "notes": ["The indices and the reflectance, at normal incidence, hold well below the gap and above the vibrations, and the polarisability is by Clausius and Mossotti's relation. A single permittivity is a mean over directions, and the single index and the reflectance follow from the mean electronic permittivity. The principal indices are listed lowest first, and the birefringence is their spread.", "Tensors have x along a and y in the plane of a and b, and a Born tensor is that of the atom at its site's listed position, with a row for each direction of the field. An element's sites are numbered in the structure's order.", "The listed frequencies are harmonic, at Γ and transverse, with each degenerate set given once. Stability away from Γ wasn't calculated.", "The remaining notes are on the crystal's structure and ground state.", "The gap in r²SCAN is typically 20 to 30% too narrow, by our tests."], "structure": {"cell": {"a": 5.143, "b": 7.753, "c": 7.911, "alpha": 92.6, "beta": 95.97, "gamma": 90.35}, "sites": [["Sr", "2i", 0.1988, 0.0241, 0.2705], ["Zr", "2i", 0.1614, 0.5268, 0.2224], ["P", "2i", 0.2847, 0.2492, 0.872], ["P", "2i", 0.2995, 0.7098, 0.6251], ["O", "2i", 0.0617, 0.6858, 0.7281], ["O", "2i", 0.0878, 0.2574, 0.7091], ["O", "2i", 0.192, 0.4175, 0.9663], ["O", "2i", 0.2387, 0.0872, 0.961], ["O", "2i", 0.2697, 0.5803, 0.4732], ["O", "2i", 0.3105, 0.8971, 0.5778], ["O", "2i", 0.4301, 0.7266, 0.1679], ["O", "2i", 0.4518, 0.3335, 0.2594]], "relaxed_in": "r²SCAN", "starting_structure": "a calculated one from the Materials Project"}, "values": {"static_permittivity": 9.93, "electronic_permittivity": 3.04, "ionic_permittivity": 6.89, "refractive_index": 1.74, "principal_refractive_indices": [1.725, 1.733, 1.772], "birefringence": 0.047, "reflectance_below_the_gap": 0.073, "electronic_polarisability_Å3_per_formula_unit": 15.1, "static_permittivity_tensor": [[11.7, -0.04, 0.56], [-0.04, 8.75, -0.31], [0.56, -0.31, 9.35]], "electronic_permittivity_tensor": [[3.1, -0.01, 0.07], [-0.01, 3.0, -0.02], [0.07, -0.02, 3.02]], "born_charges_e": [{"site": "Sr", "mean": 2.6, "tensor": [[2.39, 0.01, 0.04], [0.16, 3.02, -0.16], [0.06, 0.08, 2.41]]}, {"site": "Zr", "mean": 5.1, "tensor": [[5.2, 0.34, 0.17], [-0.15, 4.57, 0.34], [0.37, -0.57, 5.54]]}, {"site": "P1", "mean": 3.61, "tensor": [[4.32, -0.22, 0.07], [0.04, 3.52, -0.36], [-0.38, 0.05, 2.99]]}, {"site": "P2", "mean": 3.95, "tensor": [[4.23, 0.04, 0.25], [0.12, 3.52, -0.44], [0.07, 0.54, 4.11]]}, {"site": "O1", "mean": -2.08, "tensor": [[-2.7, -0.89, 0.76], [-0.59, -2.02, 0.38], [0.78, 0.39, -1.51]]}, {"site": "O2", "mean": -1.77, "tensor": [[-1.98, 0.49, -0.43], [0.31, -1.75, -0.01], [-0.46, 0.09, -1.58]]}, {"site": "O3", "mean": -1.98, "tensor": [[-1.64, 0.48, -0.14], [0.55, -1.71, -0.53], [0.03, -0.69, -2.59]]}, {"site": "O4", "mean": -1.64, "tensor": [[-1.31, -0.13, -0.02], [-0.3, -1.97, 0.54], [0.12, 0.37, -1.63]]}, {"site": "O5", "mean": -1.99, "tensor": [[-1.13, -0.13, -0.29], [-0.09, -1.31, -0.7], [-0.33, -0.98, -3.52]]}, {"site": "O6", "mean": -1.75, "tensor": [[-1.47, -0.06, -0.08], [-0.1, -2.29, 0.38], [-0.1, 0.11, -1.48]]}, {"site": "O7", "mean": -2.03, "tensor": [[-3.22, -0.84, 0.54], [-0.57, -1.77, 0.15], [0.61, 0.26, -1.11]]}, {"site": "O8", "mean": -2.04, "tensor": [[-2.7, 0.9, -0.89], [0.63, -1.81, 0.4], [-0.78, 0.37, -1.62]]}], "infrared_active_frequencies_cm-1": [88, 96, 123, 140, 157, 166, 189, 196, 225, 230, 248, 282, 283, 301, 358, 385, 401, 432, 475, 529, 555, 561, 579, 631, 653, 920, 954, 966, 1000, 1017, 1089, 1112, 1166], "permittivity_that_each_adds": [0.69, 0.47, 0.3, 0.27, 0.14, 0.74, 0.01, 0.21, 0.21, 0.92, 0.56, 0.42, 0.26, 0.19, 0.28, 0.02, 0.03, 0.1, 0.04, 0.11, 0.01, 0.06, 0.01, 0.1, 0.03, 0.16, 0.08, 0.17, 0.05, 0.02, 0.11, 0.08, 0.04], "other_optical_frequencies_cm-1": [60, 79, 113, 116, 127, 141, 150, 158, 187, 199, 208, 229, 242, 259, 285, 291, 315, 342, 390, 416, 473, 491, 538, 545, 577, 583, 646, 653, 951, 959, 975, 996, 1023, 1037, 1142, 1207], "highest_polar_longitudinal_frequency_cm-1": 1218}, "ground_state": {"method": "r²SCAN", "program": "dft", "energy_above_hull_meV_per_atom": 5, "magnetic_order": "none"}, "notes_on_the_results": {"notes": ["Of the 6.89 that the ions add to the mean permittivity, 0.92 comes from the vibration at 230 cm⁻¹ (kinetic energy 61% O and 32% Zr), 0.74 from that at 166 cm⁻¹ (44% O and 44% Sr) and 0.69 from that at 88 cm⁻¹ (63% Sr, 22% O and 11% Zr). The polar vibrations' mean frequency, weighted by what each adds and taken over inverse squares, is 164 cm⁻¹.", "The lowest optical vibration's kinetic energy is 54% Sr and 32% O, and the highest one's 58% O and 42% P.", "The structure's symmetry forbids piezoelectricity."]}, "run_times": {"this_property": ["r²SCAN DFPT Γ-point phonons, permittivity and Born charges with their ground state (24 atoms, 36 k-points, further k-points of its own for the field's response): 63 s on 16 vCPUs (AMD EPYC)."]}}